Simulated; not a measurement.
{"formula": "C4H14MoN2S4", "space_group": "P-1", "property": "band gap", "method": {"name": "HSE06, without phonons or spin–orbit coupling, but for the values that name the coupling", "program": "dft", "known_error": ""}, "notes": ["Coordinates of k are in the reciprocal axes of the conventional cell."], "structure": {"cell": {"a": 7.127, "b": 8.16, "c": 10.324, "alpha": 78.94, "beta": 81.97, "gamma": 83.27}, "sites": [["N", "2i", 0.221, 0.2186, 0.073], ["N", "2i", 0.2335, 0.758, 0.4495], ["H", "2i", 0.0932, 0.1983, 0.1329], ["H", "2i", 0.0959, 0.8098, 0.4387], ["H", "2i", 0.1674, 0.5114, 0.5226], ["H", "2i", 0.1719, 0.4772, 0.0723], ["H", "2i", 0.1961, 0.5706, 0.3469], ["H", "2i", 0.1968, 0.2161, 0.9774], ["H", "2i", 0.2585, 0.7743, 0.5423], ["H", "2i", 0.3201, 0.3631, 0.1899], ["H", "2i", 0.3199, 0.1189, 0.1003], ["H", "2i", 0.3246, 0.825, 0.3769], ["H", "2i", 0.4251, 0.6846, 0.9963], ["H", "2i", 0.4524, 0.4158, 0.6451], ["H", "2i", 0.4282, 0.4345, 0.8883], ["H", "2i", 0.469, 0.3826, 0.4068], ["Mo", "2i", 0.2231, 0.032, 0.7315], ["C", "2i", 0.2546, 0.5776, 0.4377], ["C", "2i", 0.289, 0.3789, 0.0873], ["C", "2i", 0.461, 0.5066, 0.4339], ["C", "2i", 0.4638, 0.4198, 0.99], ["S", "2i", 0.025, 0.8451, 0.1652], ["S", "2i", 0.1998, 0.7593, 0.767], ["S", "2i", 0.2356, 0.129, 0.5187], ["S", "2i", 0.4789, 0.0833, 0.808]], "relaxed_in": "r²SCAN+rVV10", "starting_structure": "a measured one from the Crystallography Open Database"}, "values": {"band_gap_eV": 2.86, "gap_type": "indirect", "valence_top_at": "zone-boundary point k = (0, 0.5, 0)", "conduction_bottom_at": "Γ", "least_direct_gap_eV": 2.9, "least_direct_gap_at": "zone-boundary point k = (0, 0.5, 0)", "band_gap_with_spin_orbit_eV": 2.86}, "ground_state": {"method": "r²SCAN+rVV10", "program": "dft", "energy_above_hull_meV_per_atom": 60, "band_gap_eV": 2.23, "magnetic_order": "none"}, "notes_on_the_results": {"notes": ["Spin–orbit coupling doesn't change the gap in r²SCAN on this structure, and so is taken not to change HSE06's."]}, "run_times": {"this_property": ["HSE06 single point with band energies (50 atoms, 18 k-points, bands at 7 k-points): 30 s on 32 vCPUs (AMD EPYC).", "r²SCAN single point, 2 runs (50 atoms): 8 s (18 k-points) and 14 s (72 k-points) on 16 vCPUs (AMD EPYC).", "r²SCAN single point with band energies, 3 runs (50 atoms, 18 k-points): from 12 s (bands at 30 k-points) to 21 s (bands at 94 k-points) on 16 vCPUs (AMD EPYC), summing to 47 s.", "r²SCAN+SOC single point with band energies (50 atoms, 18 k-points, with a search for the band edges over many further k-points): 29 s on 16 vCPUs (AMD EPYC).", "Together these used 42 vCPU-minutes.", "Of these, the runs added for a study of the band edges with spin–orbit coupling (methods run: r²SCAN, r²SCAN+SOC) used 26 vCPU-minutes.", "A calculation may also rest on runs that weren't added for it."]}}